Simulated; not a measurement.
{"material": "monolayer phosphorene on Ru(0001)", "family": "contacts to monolayer semiconductors", "design": {"channel": "phosphorene", "contact": "Ru", "face": null}, "system": "monolayer phosphorene on Ru(0001)", "channel": "phosphorene", "contact": "Ru", "contact_structure": "hcp", "contact_face": "(0001)", "method": "One unstrained sheet on a slab of the contact, relaxed in r²SCAN+rVV10 by our DFT code, with 0.1 eV of Gaussian smearing, from a structure that the learned potential PET-MAD had chosen and relaxed. The free sheet's HSE06 band edges, with spin–orbit shifts from r²SCAN in VASP, are placed by the electrostatic potential at the sheet's innermost atoms. The values are the cells' weighted mean.", "check_against_measurements": {"summary": "Against published spectra of 18 monolayers on clean conductors (such as those of Bruix et al.), hole barriers were 0.20 eV off (root mean square, and 0.64 at worst), and the change from one channel to another 0.13 eV off, while three monolayer transistors' electron barriers (Xing et al. and Liu et al.) were 0.16 to 0.63 eV under the calculated ones. The change from one contact to another is much less sure: in those spectra it was 0.23 eV off, no better than predicting no change (0.20), and in devices, mostly of thicker flakes that were calculated as one sheet, it was 0.34 eV off against 0.42, a gain that rests on one laboratory's series, with only 5 of 14 large calculated changes measured at half their size or more. One more measured contact gave no result, as its relaxation didn't settle. A later comparison, with one spectrum each of MoSSe, WSSe, PtTe₂, phosphorene, arsenene and PbI₂ (such as that of Sakano et al.), was worse: their hole barriers were 0.38 eV off (0.73 for phosphorene), and a change of channel 0.41 eV, against 0.73 for predicting none. Beyond those, only the dichalcogenides of Mo and W, PtSe₂, InSe and GaSe were compared. The other properties, the metallic compounds and most of the other contacts weren't.", "properties": {"electron barrier": {"bar": "missed, with an error of 0.23 eV in a change of contact in spectra, against 0.20 for predicting no change, though it met the bar in devices and, over all the spectra, for a change of channel", "least_change_taken_as_resolved": "0.45 eV"}, "hole barrier": {"bar": "missed, with an error of 0.23 eV in a change of contact in spectra, against 0.20 for predicting no change, though it met the bar in devices and, over all the spectra, for a change of channel", "least_change_taken_as_resolved": "0.45 eV"}}, "failed": {"a barrier's change between two contacts, against spectra": "an error in a change of 0.23 eV, against a bar of 0.40 and 0.20 for predicting no change, though it beat that against devices"}}, "limits": "This is an ideal, clean and static contact to an undoped sheet, unlike a metal that is evaporated straight onto one. The free sheet's edges are moved rigidly, which leaves out the contact's screening of the gap and the mixing of their states. Barriers read from transistors can be far lower. Only pure Fe, Co and Ni have spin, and no charge density wave is looked for, though a contact's free top layer can relax into one. The sheet can shift one thin slab's work function by up to about 0.3 eV.", "caution": "Some of these results are doubtful; see the notes after them.", "definitions": "The electron barrier is the sheet's conduction edge less the Fermi level, and the hole barrier the Fermi level less its valence edge. The spacing is between the two facing planes of atoms. The work of separation parts the two without letting either relax.", "free_sheet": {"structure": "black phosphorus", "lattice_A": [3.287, 4.587], "ionisation_energy_eV": 5.432, "electron_affinity_eV": 3.915}, "values": {"electron_barrier_eV": 0.574, "hole_barrier_eV": 0.943, "work_function_of_slab_underside_eV": 5.145, "vacuum_level_change_on_adding_sheet_eV": -0.664, "rigid_work_of_separation_J_per_m2": 3.657, "spacing_between_outer_planes_A": 1.982}, "cells": [{"contact_thickness": "5 planes", "contact_strains": [0.009, -0.0113], "area_A2": 75.37, "weight": 0.5, "values": {"electron_barrier_eV": 0.582, "hole_barrier_eV": 0.936, "work_function_of_slab_underside_eV": 5.137, "vacuum_level_change_on_adding_sheet_eV": -0.648, "rigid_work_of_separation_J_per_m2": 3.684, "spacing_between_outer_planes_A": 1.978}, "largest_force_eV_per_A": 0.024, "structure_from_learned_potential": {"cell_A": [[-6.573, 4.587, 0.0], [-3.287, -9.173, 0.0], [0.0, 0.0, 26.764]], "symbols": ["P", "P", "P", "P", "P", "P", "P", "P", "P", "P", "P", "P", "P", "P", "P", "P", "P", "P", "P", "P", "Ru", "Ru", "Ru", "Ru", "Ru", "Ru", "Ru", "Ru", "Ru", "Ru", "Ru", "Ru", "Ru", "Ru", "Ru", "Ru", "Ru", "Ru", "Ru", "Ru", "Ru", "Ru", "Ru", "Ru", "Ru", "Ru", "Ru", "Ru", "Ru", "Ru", "Ru", "Ru", "Ru", "Ru", "Ru", "Ru", "Ru", "Ru", "Ru", "Ru", "Ru", "Ru", "Ru", "Ru", "Ru", "Ru", "Ru", "Ru", "Ru", "Ru", "Ru", "Ru", "Ru", "Ru", "Ru", "Ru", "Ru", "Ru", "Ru", "Ru"], "positions_A": [[-13.181, -6.637, 19.484], [-11.679, -5.083, 19.663], [-11.743, -4.316, 17.487], [-13.329, -2.694, 17.491], [-13.241, -1.962, 19.615], [-11.537, -0.585, 19.764], [-11.478, 0.3, 17.704], [-12.931, 1.892, 17.37], [-9.991, -6.482, 19.728], [-8.282, -5.088, 19.429], [-8.415, -4.636, 17.229], [-9.978, -2.998, 17.496], [-9.974, -2.137, 19.662], [-8.368, -0.68, 19.474], [-8.141, -0.047, 17.349], [-10.007, 2.047, 17.257], [-6.657, -2.063, 19.478], [-4.99, -0.622, 19.717], [-5.029, 0.422, 17.738], [-6.797, 1.645, 17.75], [-0.005, -0.039, 15.408], [-2.19, 1.524, 15.38], [-2.423, -1.108, 15.719], [-2.723, -3.868, 15.499], [-3.037, -6.513, 15.493], [-4.347, 3.009, 15.653], [-4.678, 0.342, 15.421], [-4.965, -2.273, 15.542], [-5.183, -4.992, 15.466], [-6.828, 1.91, 15.424], [-7.121, -0.803, 15.448], [-7.411, -3.439, 15.513], [-0.913, -1.274, 13.359], [-3.104, 0.255, 13.359], [-3.378, -2.421, 13.359], [-3.652, -5.096, 13.359], [-3.926, -7.772, 13.359], [-5.295, 1.784, 13.359], [-5.569, -0.892, 13.359], [-5.843, -3.567, 13.359], [-6.117, -6.243, 13.359], [-7.76, 0.637, 13.359], [-8.034, -2.038, 13.359], [-8.308, -4.714, 13.359], [0.0, 0.0, 11.222], [-2.191, 1.529, 11.222], [-2.465, -1.147, 11.222], [-2.739, -3.822, 11.222], [-3.013, -6.498, 11.222], [-4.382, 3.058, 11.222], [-4.656, 0.382, 11.222], [-4.93, -2.293, 11.222], [-5.204, -4.969, 11.222], [-6.847, 1.911, 11.222], [-7.121, -0.764, 11.222], [-7.395, -3.44, 11.222], [-0.913, -1.274, 9.059], [-3.104, 0.255, 9.059], [-3.378, -2.421, 9.059], [-3.652, -5.096, 9.059], [-3.926, -7.772, 9.059], [-5.295, 1.784, 9.059], [-5.569, -0.892, 9.059], [-5.843, -3.567, 9.059], [-6.117, -6.243, 9.059], [-7.76, 0.637, 9.059], [-8.034, -2.038, 9.059], [-8.308, -4.714, 9.059], [0.0, 0.0, 7.0], [-2.191, 1.529, 7.0], [-2.465, -1.147, 7.0], [-2.739, -3.822, 7.0], [-3.013, -6.498, 7.0], [-4.382, 3.058, 7.0], [-4.656, 0.382, 7.0], [-4.93, -2.293, 7.0], [-5.204, -4.969, 7.0], [-6.847, 1.911, 7.0], [-7.121, -0.764, 7.0], [-7.395, -3.44, 7.0]]}, "structure_after_dft": {"cell_A": [[-6.573, 4.587, 0.0], [-3.287, -9.173, 0.0], [0.0, 0.0, 26.764]], "symbols": ["P", "P", "P", "P", "P", "P", "P", "P", "P", "P", "P", "P", "P", "P", "P", "P", "P", "P", "P", "P", "Ru", "Ru", "Ru", "Ru", "Ru", "Ru", "Ru", "Ru", "Ru", "Ru", "Ru", "Ru", "Ru", "Ru", "Ru", "Ru", "Ru", "Ru", "Ru", "Ru", "Ru", "Ru", "Ru", "Ru", "Ru", "Ru", "Ru", "Ru", "Ru", "Ru", "Ru", "Ru", "Ru", "Ru", "Ru", "Ru", "Ru", "Ru", "Ru", "Ru", "Ru", "Ru", "Ru", "Ru", "Ru", "Ru", "Ru", "Ru", "Ru", "Ru", "Ru", "Ru", "Ru", "Ru", "Ru", "Ru", "Ru", "Ru", "Ru", "Ru"], "positions_A": [[-13.154, -6.636, 19.493], [-11.652, -5.075, 19.661], [-11.708, -4.292, 17.465], [-13.307, -2.677, 17.453], [-13.23, -1.932, 19.576], [-11.544, -0.54, 19.734], [-11.471, 0.353, 17.666], [-12.922, 1.938, 17.319], [-9.951, -6.465, 19.659], [-8.262, -5.04, 19.4], [-8.443, -4.638, 17.179], [-9.965, -2.964, 17.546], [-9.979, -2.091, 19.696], [-8.359, -0.639, 19.485], [-8.126, -0.026, 17.337], [-10.015, 2.051, 17.236], [-6.666, -2.052, 19.449], [-4.974, -0.628, 19.654], [-4.995, 0.441, 17.704], [-6.769, 1.642, 17.699], [-0.034, -0.02, 15.401], [-2.18, 1.529, 15.391], [-2.429, -1.112, 15.708], [-2.723, -3.876, 15.502], [-3.044, -6.516, 15.505], [-4.357, 3.014, 15.59], [-4.696, 0.349, 15.391], [-4.976, -2.284, 15.498], [-5.183, -4.995, 15.447], [-6.837, 1.911, 15.395], [-7.12, -0.792, 15.449], [-7.408, -3.434, 15.508], [-0.913, -1.274, 13.347], [-3.104, 0.255, 13.347], [-3.378, -2.421, 13.347], [-3.652, -5.096, 13.347], [-3.926, -7.772, 13.347], [-5.295, 1.784, 13.347], [-5.569, -0.892, 13.347], [-5.843, -3.567, 13.347], [-6.117, -6.243, 13.347], [-7.76, 0.637, 13.347], [-8.034, -2.038, 13.347], [-8.308, -4.714, 13.347], [0.0, 0.0, 11.218], [-2.191, 1.529, 11.218], [-2.465, -1.147, 11.218], [-2.739, -3.822, 11.218], [-3.013, -6.498, 11.218], [-4.382, 3.058, 11.218], [-4.656, 0.382, 11.218], [-4.93, -2.293, 11.218], [-5.204, -4.969, 11.218], [-6.847, 1.911, 11.218], [-7.121, -0.764, 11.218], [-7.395, -3.44, 11.218], [-0.913, -1.274, 9.083], [-3.104, 0.255, 9.083], [-3.378, -2.421, 9.083], [-3.652, -5.096, 9.083], [-3.926, -7.772, 9.083], [-5.295, 1.784, 9.083], [-5.569, -0.892, 9.083], [-5.843, -3.567, 9.083], [-6.117, -6.243, 9.083], [-7.76, 0.637, 9.083], [-8.034, -2.038, 9.083], [-8.308, -4.714, 9.083], [0.0, 0.0, 7.034], [-2.191, 1.529, 7.034], [-2.465, -1.147, 7.034], [-2.739, -3.822, 7.034], [-3.013, -6.498, 7.034], [-4.382, 3.058, 7.034], [-4.656, 0.382, 7.034], [-4.93, -2.293, 7.034], [-5.204, -4.969, 7.034], [-6.847, 1.911, 7.034], [-7.121, -0.764, 7.034], [-7.395, -3.44, 7.034]]}}, {"contact_thickness": "6 planes", "contact_strains": [0.009, -0.0113], "area_A2": 75.37, "weight": 0.5, "values": {"electron_barrier_eV": 0.567, "hole_barrier_eV": 0.951, "work_function_of_slab_underside_eV": 5.154, "vacuum_level_change_on_adding_sheet_eV": -0.68, "rigid_work_of_separation_J_per_m2": 3.631, "spacing_between_outer_planes_A": 1.985}, "largest_force_eV_per_A": 0.013, "structure_from_learned_potential": {"cell_A": [[-6.573, 4.587, 0.0], [-3.287, -9.173, 0.0], [0.0, 0.0, 28.902]], "symbols": ["P", "P", "P", "P", "P", "P", "P", "P", "P", "P", "P", "P", "P", "P", "P", "P", "P", "P", "P", "P", "Ru", "Ru", "Ru", "Ru", "Ru", "Ru", "Ru", "Ru", "Ru", "Ru", "Ru", "Ru", "Ru", "Ru", "Ru", "Ru", "Ru", "Ru", "Ru", "Ru", "Ru", "Ru", "Ru", "Ru", "Ru", "Ru", "Ru", "Ru", "Ru", "Ru", "Ru", "Ru", "Ru", "Ru", "Ru", "Ru", "Ru", "Ru", "Ru", "Ru", "Ru", "Ru", "Ru", "Ru", "Ru", "Ru", "Ru", "Ru", "Ru", "Ru", "Ru", "Ru", "Ru", "Ru", "Ru", "Ru", "Ru", "Ru", "Ru", "Ru", "Ru", "Ru", "Ru", "Ru", "Ru", "Ru", "Ru", "Ru", "Ru", "Ru", "Ru", "Ru"], "positions_A": [[-13.178, -6.639, 21.622], [-11.677, -5.083, 21.8], [-11.742, -4.316, 19.625], [-13.328, -2.694, 19.63], [-13.24, -1.963, 21.753], [-11.536, -0.585, 21.902], [-11.478, 0.3, 19.843], [-12.93, 1.892, 19.508], [-9.989, -6.482, 21.866], [-8.28, -5.088, 21.567], [-8.414, -4.636, 19.367], [-9.977, -2.997, 19.636], [-9.973, -2.136, 21.801], [-8.366, -0.678, 21.614], [-8.139, -0.045, 19.489], [-10.007, 2.048, 19.395], [-6.656, -2.062, 21.616], [-4.987, -0.624, 21.855], [-5.027, 0.421, 19.876], [-6.794, 1.645, 19.888], [-0.005, -0.039, 17.546], [-2.19, 1.524, 17.518], [-2.422, -1.108, 17.857], [-2.723, -3.869, 17.639], [-3.038, -6.513, 17.63], [-4.347, 3.009, 17.791], [-4.678, 0.341, 17.559], [-4.964, -2.273, 17.679], [-5.183, -4.992, 17.604], [-6.828, 1.91, 17.563], [-7.121, -0.802, 17.586], [-7.41, -3.439, 17.651], [-0.913, -1.274, 15.498], [-3.104, 0.255, 15.498], [-3.378, -2.421, 15.498], [-3.652, -5.096, 15.498], [-3.926, -7.772, 15.498], [-5.295, 1.784, 15.498], [-5.569, -0.892, 15.498], [-5.843, -3.567, 15.498], [-6.117, -6.243, 15.498], [-7.76, 0.637, 15.498], [-8.034, -2.038, 15.498], [-8.308, -4.714, 15.498], [0.0, 0.0, 13.354], [-2.191, 1.529, 13.354], [-2.465, -1.147, 13.354], [-2.739, -3.822, 13.354], [-3.013, -6.498, 13.354], [-4.382, 3.058, 13.354], [-4.656, 0.382, 13.354], [-4.93, -2.293, 13.354], [-5.204, -4.969, 13.354], [-6.847, 1.911, 13.354], [-7.121, -0.764, 13.354], [-7.395, -3.44, 13.354], [-0.913, -1.274, 11.224], [-3.104, 0.255, 11.224], [-3.378, -2.421, 11.224], [-3.652, -5.096, 11.224], [-3.926, -7.772, 11.224], [-5.295, 1.784, 11.224], [-5.569, -0.892, 11.224], [-5.843, -3.567, 11.224], [-6.117, -6.243, 11.224], [-7.76, 0.637, 11.224], [-8.034, -2.038, 11.224], [-8.308, -4.714, 11.224], [0.0, 0.0, 9.059], [-2.191, 1.529, 9.059], [-2.465, -1.147, 9.059], [-2.739, -3.822, 9.059], [-3.013, -6.498, 9.059], [-4.382, 3.058, 9.059], [-4.656, 0.382, 9.059], [-4.93, -2.293, 9.059], [-5.204, -4.969, 9.059], [-6.847, 1.911, 9.059], [-7.121, -0.764, 9.059], [-7.395, -3.44, 9.059], [-0.913, -1.274, 7.0], [-3.104, 0.255, 7.0], [-3.378, -2.421, 7.0], [-3.652, -5.096, 7.0], [-3.926, -7.772, 7.0], [-5.295, 1.784, 7.0], [-5.569, -0.892, 7.0], [-5.843, -3.567, 7.0], [-6.117, -6.243, 7.0], [-7.76, 0.637, 7.0], [-8.034, -2.038, 7.0], [-8.308, -4.714, 7.0]]}, "structure_after_dft": {"cell_A": [[-6.573, 4.587, 0.0], [-3.287, -9.173, 0.0], [0.0, 0.0, 28.902]], "symbols": ["P", "P", "P", "P", "P", "P", "P", "P", "P", "P", "P", "P", "P", "P", "P", "P", "P", "P", "P", "P", "Ru", "Ru", "Ru", "Ru", "Ru", "Ru", "Ru", "Ru", "Ru", "Ru", "Ru", "Ru", "Ru", "Ru", "Ru", "Ru", "Ru", "Ru", "Ru", "Ru", "Ru", "Ru", "Ru", "Ru", "Ru", "Ru", "Ru", "Ru", "Ru", "Ru", "Ru", "Ru", "Ru", "Ru", "Ru", "Ru", "Ru", "Ru", "Ru", "Ru", "Ru", "Ru", "Ru", "Ru", "Ru", "Ru", "Ru", "Ru", "Ru", "Ru", "Ru", "Ru", "Ru", "Ru", "Ru", "Ru", "Ru", "Ru", "Ru", "Ru", "Ru", "Ru", "Ru", "Ru", "Ru", "Ru", "Ru", "Ru", "Ru", "Ru", "Ru", "Ru"], "positions_A": [[-13.169, -6.645, 21.617], [-11.666, -5.084, 21.793], [-11.722, -4.283, 19.602], [-13.319, -2.687, 19.609], [-13.253, -1.936, 21.733], [-11.565, -0.543, 21.876], [-11.472, 0.334, 19.807], [-12.917, 1.917, 19.461], [-9.97, -6.477, 21.795], [-8.285, -5.047, 21.546], [-8.453, -4.633, 19.322], [-9.974, -2.959, 19.687], [-9.992, -2.09, 21.837], [-8.37, -0.645, 21.621], [-8.134, -0.033, 19.467], [-10.015, 2.054, 19.36], [-6.684, -2.067, 21.586], [-4.991, -0.641, 21.788], [-5.006, 0.428, 19.839], [-6.776, 1.635, 19.83], [-0.029, -0.025, 17.524], [-2.176, 1.519, 17.507], [-2.424, -1.113, 17.85], [-2.721, -3.88, 17.628], [-3.042, -6.51, 17.644], [-4.346, 3.012, 17.754], [-4.697, 0.351, 17.516], [-4.981, -2.28, 17.63], [-5.183, -4.999, 17.571], [-6.835, 1.911, 17.523], [-7.123, -0.794, 17.569], [-7.408, -3.434, 17.642], [-0.913, -1.274, 15.481], [-3.104, 0.255, 15.481], [-3.378, -2.421, 15.481], [-3.652, -5.096, 15.481], [-3.926, -7.772, 15.481], [-5.295, 1.784, 15.481], [-5.569, -0.892, 15.481], [-5.843, -3.567, 15.481], [-6.117, -6.243, 15.481], [-7.76, 0.637, 15.481], [-8.034, -2.038, 15.481], [-8.308, -4.714, 15.481], [0.0, 0.0, 13.362], [-2.191, 1.529, 13.362], [-2.465, -1.147, 13.362], [-2.739, -3.822, 13.362], [-3.013, -6.498, 13.362], [-4.382, 3.058, 13.362], [-4.656, 0.382, 13.362], [-4.93, -2.293, 13.362], [-5.204, -4.969, 13.362], [-6.847, 1.911, 13.362], [-7.121, -0.764, 13.362], [-7.395, -3.44, 13.362], [-0.913, -1.274, 11.217], [-3.104, 0.255, 11.217], [-3.378, -2.421, 11.217], [-3.652, -5.096, 11.217], [-3.926, -7.772, 11.217], [-5.295, 1.784, 11.217], [-5.569, -0.892, 11.217], [-5.843, -3.567, 11.217], [-6.117, -6.243, 11.217], [-7.76, 0.637, 11.217], [-8.034, -2.038, 11.217], [-8.308, -4.714, 11.217], [0.0, 0.0, 9.082], [-2.191, 1.529, 9.082], [-2.465, -1.147, 9.082], [-2.739, -3.822, 9.082], [-3.013, -6.498, 9.082], [-4.382, 3.058, 9.082], [-4.656, 0.382, 9.082], [-4.93, -2.293, 9.082], [-5.204, -4.969, 9.082], [-6.847, 1.911, 9.082], [-7.121, -0.764, 9.082], [-7.395, -3.44, 9.082], [-0.913, -1.274, 7.037], [-3.104, 0.255, 7.037], [-3.378, -2.421, 7.037], [-3.652, -5.096, 7.037], [-3.926, -7.772, 7.037], [-5.295, 1.784, 7.037], [-5.569, -0.892, 7.037], [-5.843, -3.567, 7.037], [-6.117, -6.243, 7.037], [-7.76, 0.637, 7.037], [-8.034, -2.038, 7.037], [-8.308, -4.714, 7.037]]}}], "notes_on_the_results": {"notes": ["in the first cell, the atoms of the sheet's lowest plane lie from 1.70 to 2.22 Å over the contact's top plane, and the barriers are means over places that differ by up to 0.25 eV", "in the second cell, the atoms of the sheet's lowest plane lie from 1.71 to 2.23 Å over the contact's top plane, and the barriers are means over places that differ by up to 0.25 eV", "a bond in the sheet has changed by over 10%, so the barriers only say where the free sheet's edges would lie"]}, "run_times": ["starting structure from the learned potential PET-MAD, 2 runs (80 to 92 atoms): 80 to 82 s each on 16 vCPUs (AMD EPYC).", "r²SCAN+rVV10 relaxation in our DFT code, 2 runs (80 to 92 atoms): 683 to 697 s each on 16 vCPUs (AMD EPYC, Intel Xeon).", "r²SCAN+rVV10 single point in our DFT code, 2 runs (80 to 92 atoms): 108 to 213 s each on 60 vCPUs (AMD EPYC, Intel Xeon).", "r²SCAN+rVV10 single points on the whole and its two parts in our DFT code, 2 runs (80 to 92 atoms): 238 to 303 s each on 16 vCPUs (AMD EPYC, Intel Xeon)."]}